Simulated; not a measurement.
{"formula": "MgTi3O6", "space_group": "R-3", "property": "surface energy and band edges", "of": {"face": "(0 0 0 1)", "terminations": ["Ti, with 3 O at 1.25 Å beneath it as cut", "3 O, with Ti at 0.73 Å beneath it as cut"]}, "method": {"name": "r²SCAN+U (U = 1.4 eV on Ti) on a slab", "program": "dft"}, "notes": ["The cut breaks 12.7 Ti–O (2.02 Å) and 4.2 Ti–Ti (2.61 Å) bonds per nm², for the two new faces together.", "The slab's two sides differ, so its energy and stress are their means, and any pair of numbers is in the order of the terminations.", "With a U, the d or f electrons at a face may have several states, and no other was sought.", "The slab is bare and stoichiometric. A learned potential (PET-OMat) chose its cut and starting positions, from which r²SCAN+U relaxed it, with its middle held.", "The remaining notes are on the crystal's structure and ground state.", "r²SCAN+U can choose the wrong magnetic order, or give one to a crystal that really has none.", "A U can give moments to a compound with one d electron that really has none, as it does the metal SrVO₃, and VO₂, whose ions really pair."], "caution": "Some of these results are doubtful; see the notes after them.", "structure": {"cell": {"a": 5.225, "c": 13.781}, "sites": [["Mg", "3a", 0, 0, 0], ["Ti", "3b", 0, 0, 0.5], ["Ti", "6c", 0, 0, 0.3106], ["O", "18f", -0.003, 0.303, 0.4094]], "relaxed_in": "r²SCAN+U (U = 1.4 eV on Ti)", "starting_structure": "a calculated one from the Alexandria database", "slab": {"atoms": 60, "thickness_A": 27.6, "surface_cell": {"a": 5.22, "b": 5.23, "gamma": 120.0}}}, "values": {"mean_surface_energy_J_per_m2": null, "ionisation_energy_eV": null, "electron_affinity_eV": null}, "ground_state": {"method": "r²SCAN+U", "program": "dft", "energy_above_hull_meV_per_atom": 79, "magnetic_order": "antiferromagnetic"}, "notes_on_the_results": {"notes": ["Those differ slightly, which adds to the error of any difference between the runs, and can by itself fail a check.", "The slab, or the cell that it's set against, may not have kept the crystal's state of spins and orbitals, since the slab has under a quarter of that cell's gap. So its figures are unreliable, and none is given as a value.", "The remaining notes are on the crystal's structure and ground state.", "Another structure of this formula, one from the Materials Project in space group Cm, lies 30 meV per atom below the crystal."], "on_the_method": {"known_error": "None applies, since it gives no value."}}, "run_times": {"this_property": ["The learned potential PET-OMat, first guess at the structure, which DFT may not use (20 atoms): 9 s on 4 vCPUs (Intel Xeon).", "The learned potential PET-OMat, screening and relaxations of candidate slabs, 5 runs: from 75 s (at most 96 atoms, 1 face) to 7.4 min (at most 200 atoms, 8 faces) on 16 vCPUs, summing to 15 min.", "r²SCAN+U relaxation in a fixed cell, 8 runs (spin-polarised, cell with vacuum): from 2.9 min (40 atoms, 16 k-points, 13 steps) to 22 min (120 atoms, 15 k-points, 8 steps) on 16 vCPUs, summing to 69 min.", "r²SCAN+U single point, 15 runs (spin-polarised): from 12 s (40 atoms, 16 k-points, cell with vacuum) to 7.1 min (120 atoms, 24 k-points, cell with vacuum) on 16 vCPUs, summing to 38 min.", "r²SCAN+U single point (20 atoms, 48 k-points, spin-polarised): 39 s on 4 vCPUs (Intel Xeon).", "r²SCAN+U single point with band energies, 2 runs (120 atoms, bands at 22 k-points, spin-polarised, cell with vacuum): 6.6 min (12 k-points) and 14 min (24 k-points) on 16 vCPUs.", "r²SCAN+U single point with band energies (20 atoms, 32 k-points, bands at 1 k-point, spin-polarised): 13 s on 4 vCPUs (Intel Xeon).", "HSE06 single point with band energies (20 atoms, 32 k-points, bands at 1 k-point, spin-polarised): 2.0 min on 16 vCPUs (Intel Xeon).", "HSE06 single point (80 atoms, 8 k-points, spin-polarised, cell with vacuum): 12 min on 32 vCPUs (Intel Xeon).", "HSE06 single point (80 atoms, 8 k-points, spin-polarised, cell with vacuum): 8.2 min on 16 vCPUs (AMD EPYC).", "r²SCAN+U single point, 2 runs (60 atoms, spin-polarised, cell with vacuum): 4.7 min (16 k-points) and 62 min (121 k-points) on 16 vCPUs (Intel Xeon).", "r²SCAN+U relaxation in a fixed cell (60 atoms, 25 k-points, spin-polarised, cell with vacuum, 9 steps): 13 min on 16 vCPUs (AMD EPYC).", "HSE06 single point (40 atoms, 16 k-points, spin-polarised, cell with vacuum): 3.3 h on 16 vCPUs (Intel Xeon).", "Together these used 120 vCPU-hours.", "These runs were for 4 cuts of its faces together."]}}